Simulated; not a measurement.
{"formula": "MgCd4Te5", "space_group": "R3m", "property": "a calculation that gave no result", "of": {"calculation": "a switching path"}, "method": {"name": "a switching path, for the crystal as relaxed in r²SCAN+rVV10", "program": "The DFT code for the ground state"}, "notes": ["The remaining notes are on the crystal's structure and ground state.", "The gap in r²SCAN+rVV10 is typically 20 to 30% too narrow, by our tests.", "With spin–orbit coupling a gap in r²SCAN+rVV10 is usually too narrow, so it needn't be nearer the real one than the gap without."], "structure": {"cell": {"a": 4.601, "c": 56.287}, "sites": [["Mg", "3a", 0, 0, 0], ["Cd", "3a", 0, 0, 0.1998], ["Cd", "3a", 0, 0, 0.3991], ["Cd", "3a", 0, 0, 0.6001], ["Cd", "3a", 0, 0, 0.7995], ["Te", "3a", 0, 0, 0.1496], ["Te", "3a", 0, 0, 0.3488], ["Te", "3a", 0, 0, 0.5499], ["Te", "3a", 0, 0, 0.7493], ["Te", "3a", 0, 0, 0.9504]], "relaxed_in": "r²SCAN+rVV10", "starting_structure": "a calculated one from the Alexandria database"}, "ground_state": {"method": "r²SCAN+rVV10", "program": "dft", "energy_above_hull_meV_per_atom": 1, "magnetic_order": "none"}, "notes_on_the_results": {"notes": ["The polarisation would be the change from a reference, a non-polar structure halfway to the reversed crystal, and each one that DFT was given couldn't be relaxed, or changed too far as it relaxed. The search found only far references, which take a large shear, or a shift of over 1.2 Å for some atom or 0.56 Å as a root mean square. A real crystal may well not switch by so long a route. Of three far references that were found, DFT was given only the nearest two."]}, "run_times": {"this_calculation": ["The learned potential PET-OMat, screening of polarisation-switching paths (10 atoms, 3 paths): 27 s on 4 vCPUs (AMD EPYC).", "r²SCAN+rVV10 relaxation, 6 runs (10 atoms): from 20 s (32 k-points, 15 steps) to 30 s (32 k-points, 18 steps) on 16 vCPUs (AMD EPYC), summing to 2.5 min.", "Together these used 42 vCPU-minutes."]}}